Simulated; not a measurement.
{"formula": "HfZrNiCu", "space_group": "Amm2", "property": "relaxed structure and formation energy", "method": {"name": "r²SCAN", "program": "dft", "known_error": "On alloys and other crystals with few anions or none in our tests, it missed measured formation enthalpies by 0.05 eV per atom and volumes by 1.5% on average. Its competing phases and elements may have used any of our builds. Put on one zero, their energies agreed within 0.13 meV per atom in nine of ten, but about one magnetic run in fifty ended in another state."}, "notes": ["A learned potential took the relaxation's first steps, and DFT finished it. No distortion of lower symmetry was looked for, except any that an order of spins or orbitals brings, so the crystal may be unstable against one.", "The values with spin–orbit coupling rest on a further run, with no atom moved and the spins started along c. All the others leave it out.", "The hull is built from a list of measured and predicted phases of these elements, in the same method. Most of those were relaxed by a learned potential and then loosely by DFT, which in a few left the potential's cell as it was.", "In our tests the cohesive energies of 22 transition metals missed by 0.4 eV per atom on average, and a compound carries its elements' errors in proportion.", "The states at the Fermi level are averaged over about 0.1 eV.", "Our list of phases has no other structure of this formula, so none was compared."], "caution": "Some of these results are doubtful; see the notes after them.", "values": {"formation_energy_eV_per_atom": -0.287, "energy_above_hull_meV_per_atom": 45, "cohesive_energy_eV_per_atom": 5.44, "band_gap_eV": 0.0, "states_at_fermi_level_per_eV_per_atom": 0.73, "unenhanced_sommerfeld_coefficient_mJ_per_K2_per_mol_of_atoms": 1.73, "density_g_per_cm3": 9.72, "volume_Å3_per_atom": 16.74, "magnetic_order": "ferromagnetic", "kind_of_order_is_decided_in_this_method": false, "net_moment_μB_per_formula_unit": 0.45, "formation_energy_with_spin_orbit_eV_per_atom": -0.291, "band_gap_with_spin_orbit_eV": 0.0, "states_at_fermi_level_with_spin_orbit_per_eV_per_atom": 0.74, "dimensions_of_bonding": 3, "is_polar": true, "nearest_neighbours_Å": {"Ni–Cu": 2.58, "Hf–Ni": 2.69, "Zr–Cu": 2.7}, "neighbours": {"Hf": "4 Ni at 2.69 Å, 3 Cu (2 at 2.73 and 1 at 2.84 Å), 2 Hf at 3.26 Å and 4 Zr at 3.39 Å", "Zr": "4 Cu at 2.70 Å, 3 Ni (1 at 2.77 and 2 at 2.78 Å), 2 Zr at 3.26 Å and 4 Hf at 3.39 Å", "Ni": "2 Cu at 2.58 Å, 4 Hf at 2.69 Å and 3 Zr (1 at 2.77 and 2 at 2.78 Å)", "Cu": "2 Ni at 2.58 Å, 4 Zr at 2.70 Å and 3 Hf (2 at 2.73 and 1 at 2.84 Å)"}, "shortest_distances_of_other_pairs_Å": {"Ni–Ni": 3.26, "Cu–Cu": 3.26}, "lowest_mixture_of_other_formulas": [{"formula": "HfNi", "space_group": "Cmcm", "share_of_atoms": 0.5, "formation_energy_eV_per_atom": -0.5, "structure_is_from": "the Materials Project"}, {"formula": "Zr7Cu10", "space_group": "Cmce", "share_of_atoms": 0.327, "formation_energy_eV_per_atom": -0.183, "structure_is_from": "the Materials Project"}, {"formula": "Zr2Cu", "space_group": "I4/mmm", "share_of_atoms": 0.173, "formation_energy_eV_per_atom": -0.128, "structure_is_from": "the Materials Project"}], "energy_above_that_mixture_meV_per_atom": 45}, "structure": {"cell": {"a": 4.091, "b": 3.259, "c": 10.044}, "sites": [["Hf", "2a", 0, 0, 0], ["Zr", "2b", 0.5, 0, 0.2854], ["Ni", "2b", 0.5, 0, 0.5608], ["Cu", "2a", 0, 0, 0.7176]], "relaxed_in": "r²SCAN", "before_relaxation": {"source": "a calculated one from the Alexandria database", "space_group": "Amm2", "cell": {"a": 4.137, "b": 3.267, "c": 10.071}, "sites": [["Hf", "2a", 0, 0, 0], ["Zr", "2b", 0.5, 0, 0.2898], ["Ni", "2b", 0.5, 0, 0.5636], ["Cu", "2a", 0, 0, 0.7186]]}}, "notes_on_the_results": {"notes": ["The formation energy is relative to hcp Hf, ω-Zr (lower in r²SCAN than its usual form), ferromagnetic fcc Ni and fcc Cu.", "The magnetic order is undecided, since a rougher run with opposed spins, which are slight within the atomic spheres, ended near or below parallel spins and wasn't followed up. DFT often gives a metal weak moments that the real one lacks, so this one's may not be real."]}, "run_times": {"relaxation_and_ground_state": ["The learned potential PET-OMat, first guess at the structure, which DFT may not use (4 atoms): 12 s on 4 vCPUs (AMD EPYC).", "r²SCAN single point, 10 runs: from 10 s (4 atoms, 480 k-points, light settings) to 97 s (8 atoms, 240 k-points, spin-polarised, light settings) on 4 vCPUs (AMD EPYC), summing to 5.9 min.", "r²SCAN relaxation, 3 runs (4 atoms): from 19 s (576 k-points, spin-polarised, 6 steps) to 59 s (3,072 k-points, spin-polarised, 5 steps) on 16 vCPUs (AMD EPYC), summing to 1.8 min.", "r²SCAN relaxation (4 atoms, 576 k-points, 4 steps): 20 s on 4 vCPUs (AMD EPYC).", "r²SCAN single point with band energies (4 atoms, 3,072 k-points, bands at 509 k-points, spin-polarised): 43 s on 16 vCPUs (AMD EPYC).", "r²SCAN single point with density of states (4 atoms, 2,058 k-points, spin-polarised): 27 s on 16 vCPUs (AMD EPYC).", "r²SCAN+SOC single point with density of states (4 atoms, 2,058 k-points): 63 s on 16 vCPUs (AMD EPYC).", "Together these used 90 vCPU-minutes."]}}